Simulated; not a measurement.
{"formula": "BaV2F6", "space_group": "P-31m", "property": "orbital make-up of the electronic states", "method": {"name": "r²SCAN+U (U = 1 eV on V), with Löwdin's projections of the states", "program": "our DFT code", "known_error": "In our tests on eleven compounds of Cr to Ni, VASP's U, which acts on other orbitals than our DFT code's, gave the d states 1 to 9 points more of the valence edge, in one made the lowest empty state another band's, and moved the d states' centre up by up to 0.4 eV and the anion's p down by up to 0.6 in the five where those were compared, while another choice of orbitals often changes a share by 10 to 60% of itself."}, "notes": ["Our DFT code projects the states on free atoms' orbitals, made orthogonal by Löwdin's method, and our own script averages over energy, so counts and shares are approximate.", "A shell's centre is the mean energy of the middle 80% of its filled states, over all its element's atoms, and its marks are the means around their 10% and 90% points. Its count includes its share of the bonds, so a formally empty shell has one too.", "What a shell has below the lowest energy that is counted, as in the 2s bands of N, O and F, is left out, so its count can be short.", "Energies are from the valence-band top, and states are counted down to −12 eV, or −17 for Ba 5p. A shell may have gaps between its marks, so its centre is a mean and needn't be a level. Weight in a distant band can pull a mark far out, and the centre too.", "The U lowers the filled states of the shell that it acts on and raises the empty ones, so these figures depend on its size.", "The shares of the highest filled and the lowest empty state are means over any states that are degenerate with them. Those within 0.3 eV can differ, since a flatter band nearby can outweigh that state.", "The empty d shell of Ba is projected on for the shares, and not for the counts.", "The d shell of Ba is wide enough to take in part of the neighbours' states, so its weight in the filled states can be too high.", "These states are calculated without spin–orbit coupling, which would split Ba 5p.", "The remaining notes are on the crystal's structure and ground state.", "In our tests on five chlorides and bromides, the gap in r²SCAN with a U was up to 1.5 eV too narrow. We have tested no fluoride, whose gap may be several eV too narrow.", "r²SCAN+U can choose the wrong magnetic order, or give one to a crystal that really has none."], "caution": "Some of these results are doubtful; see the notes after them.", "values": {"filled_shells": {"Ba 5p": {"electrons_per_atom": 5.9, "centre_eV": -13.14, "lower_mark_eV": -13.2, "upper_mark_eV": -11.8}, "V 3d": {"electrons_per_atom": 3.4, "centre_eV": -0.74, "lower_mark_eV": -6.5, "upper_mark_eV": 0.0}, "F 2p": {"electrons_per_atom": 5.7, "centre_eV": -6.16, "lower_mark_eV": -7.0, "upper_mark_eV": -5.4}}, "shares_within_0.3_eV_of_the_valence_band_top_percent": {"V 3d": 92, "F 2p": 7}, "shares_within_0.3_eV_of_the_conduction_band_bottom_percent": {"Ba 5d": 3, "F 2p": 1, "the rest": 96}, "shares_of_the_highest_filled_state_percent": {"V 3d": 92, "F 2p": 8}, "shares_of_the_lowest_empty_state_percent": {"Ba 5d": 2, "the rest": 97}}, "structure": {"cell": {"a": 5.463, "c": 5.656}, "sites": [["Ba", "1a", 0, 0, 0], ["V", "2d", "1/3", "2/3", 0.5], ["F", "6k", 0.3648, 0, 0.2957]], "relaxed_in": "r²SCAN+U (U = 1 eV on V)", "starting_structure": "a calculated one from the Alexandria database"}, "ground_state": {"method": "r²SCAN+U", "program": "our DFT code", "energy_above_hull_meV_per_atom": 27, "magnetic_order": "antiferromagnetic"}, "notes_on_the_results": {"notes": ["The highest energy at which Ba 5p holds most of the states is −13.03 eV, and the next band begins 5.60 eV above that.", "The rest of the states lies in shells that aren't named, such as most elements' outer s, or in no orbital, as between the atoms. At the conduction-band bottom it is so large that the named shells are a poor description. Most metals' empty p shells aren't projected on, so their neighbours' counts and shares take in part of that weight."]}, "run_times": {"this_property": ["Our DFT code, r²SCAN+U single point with density of states, 2 runs (9 atoms, 180 k-points, 1,440-point k-mesh for the density of states, spin-polarised): 24 to 28 s each on 16 vCPUs (AMD EPYC).", "Of these, the runs added for the analysis of the shells (methods run: r²SCAN+U) used 7.5 vCPU-minutes.", "Of these, the runs added for the analysis of the band edges (methods run: r²SCAN+U) used 6.4 vCPU-minutes.", "A calculation may also rest on runs that weren't added for it."]}}